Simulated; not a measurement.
{"property": "energy of a planar fault", "host": "BP", "host_structure": "zinc-blende", "fault": "antiphase boundary on (1 1 2)", "series": ["The antiphase boundary on (1 1 2) in zinc-blende crystals", "Planar faults in zinc-blende BP"], "definition": "The energy is the excess over the perfect crystal, for each unit of the fault's area. The two elements change places across the boundary, so that as built like atoms bond, as many of each. The cell's two boundaries aren't equivalent, and the energy is their mean.", "method": "r²SCAN, with plane waves and PAW, in a periodic cell of 128 atoms with no vacuum, and two boundaries in its 59 Å. The learned potential PET-MAD relaxed 4 shaken starts, and 4 in cells doubled in the plane. r²SCAN relaxed the ideal structure, the potential's lowest and a shake of the best, with the atoms and the cell's third vector free. No atom was added or removed. The plane waves faded out smoothly about a cutoff of 300 eV, with Gaussian smearing of 0.01 eV, and energies are taken to zero width. It was relaxed on 8×4×1 k-points, and its energy is on 14×6×1. The DFT code's search for lower electronic states ran on each final structure, and included magnetic ones. HSE06, PBEsol and LDA repeated it as single points on r²SCAN's structures, at 300, 300 and 300 eV. The structures were scaled by 0.996 for PBEsol and 0.990 for LDA, which brings the pure host to that functional's own volume. HSE06 took the coarser mesh, and its energies add r²SCAN's change from that to the finer one. TASK gave band edges alone. There is no spin–orbit coupling, and no vibration or temperature. Neighbours are listed out to 2.40 Å, or to 1.22 times the nearest one's distance if that is more.", "known_errors": "Boundaries of this sort haven't been checked against measurements. Cells half as long again moved 14 faults' energies by 1.2 mJ/m² (0.5%) on average, and at most by 9 (2.5%). A search with about three times the starts changed none of 19 boundaries drawn at random.", "doubts": ["Some of these results are doubtful; see the notes after them."], "fault_energy_mJ_per_m2": {"r2SCAN": 1032, "HSE06": 1060, "PBEsol": 968, "LDA": 999}, "agreement": "The methods agree on the sign. They span 92, or 9% of their mean size.", "band_edges": {"about": "These are one-electron levels of the repeated cell, with no exciton. Each shift is from the perfect crystal's edge, aligned by the atoms' potentials midway between faults, and a narrowing over the gap means that the bands overlap. r²SCAN looked for the edges at the crystal's valleys and along lines of the plane's zone, and the other functionals took its best k-points, which are in the cell's first two reciprocal vectors. A share is a level's within 4 Å of a fault's middle, where 25% of the atoms lie. A level that the fault binds weakly or repels depends on the faults' spacing. A shift away from the gap comes from the repetition, and a lone fault has none. Against 12 measured falls of an exciton's energy at stacking faults, HSE06's narrowing had a median error of 23% (0.03 eV). It was within 15% for six of seven faults in 4H-SiC and 78% too large for the (4,1) fault, and 31 to 52% too small in GaN, ZnO and GaAs. Other boundaries' levels weren't checked. Cells half as long again moved five narrowings by 0.02 eV (14%) on average, and more than doubled 3C-SiC's, which is polar.", "HSE06": {"perfect_gap_eV": 1.959, "narrowing_eV": 0.581, "last_filled_level": {"shift_eV": 0.214, "share_near_a_fault": 0.74, "k_in_the_plane": [0.0, 0.0]}, "first_empty_level": {"shift_eV": -0.367, "share_near_a_fault": 0.92, "k_in_the_plane": [0.0, 0.25]}}, "r2SCAN": {"perfect_gap_eV": 1.41, "narrowing_eV": 0.566, "last_filled_level": {"shift_eV": 0.214, "share_near_a_fault": 0.74, "k_in_the_plane": [0.0, 0.0]}, "first_empty_level": {"shift_eV": -0.352, "share_near_a_fault": 0.91, "k_in_the_plane": [0.0, 0.25]}}, "TASK": {"perfect_gap_eV": 1.479, "narrowing_eV": 0.555, "last_filled_level": {"shift_eV": 0.201, "share_near_a_fault": 0.69, "k_in_the_plane": [0.0, 0.0]}, "first_empty_level": {"shift_eV": -0.354, "share_near_a_fault": 0.91, "k_in_the_plane": [0.0, 0.25]}}, "agreement_on_the_narrowing": "The methods agree on the sign. They span 0.026, or 5% of their mean size."}, "at_the_fault_r2SCAN": {"energy_for_each_cell_of_the_plane_meV": 1623.8, "area_of_that_cell_ang2": 25.2, "on_the_coarser_mesh_mJ_per_m2": 1032, "expansion_along_the_normal_ang": 0.007, "nearest_inequivalent_atoms": [{"element": "P", "height_ang": -2.27, "neighbours_ang": "3 B at 1.967, 1 B at 1.969", "bader_charge_e": -0.7}, {"element": "P", "height_ang": -2.27, "neighbours_ang": "3 B at 1.970, 1 B at 1.989", "bader_charge_e": -0.64}, {"element": "P", "height_ang": -1.48, "neighbours_ang": "3 B at 1.956, 1 P at 2.196", "bader_charge_e": -0.64}, {"element": "B", "height_ang": -1.42, "neighbours_ang": "1 P at 1.954, 2 P at 1.961, 1 P at 1.972", "bader_charge_e": 0.68}, {"element": "P", "height_ang": -1.36, "neighbours_ang": "4 B at 1.973", "bader_charge_e": -0.7}, {"element": "B", "height_ang": -1.31, "neighbours_ang": "1 B at 1.757, 3 P at 1.969", "bader_charge_e": 0.65}, {"element": "P", "height_ang": -0.57, "neighbours_ang": "2 B at 1.942, 2 P at 2.175", "bader_charge_e": -0.48}, {"element": "P", "height_ang": -0.56, "neighbours_ang": "1 B at 1.956, 2 B at 1.961, 1 P at 2.196", "bader_charge_e": -0.54}, {"element": "B", "height_ang": -0.38, "neighbours_ang": "1 B at 1.757, 1 P at 1.941, 2 P at 1.974", "bader_charge_e": 0.57}, {"element": "B", "height_ang": -0.37, "neighbours_ang": "2 B at 1.819, 1 P at 1.956, 1 P at 1.989", "bader_charge_e": 0.45}]}, "starts_on_the_coarser_mesh_r2SCAN": [{"start": "the ideal structure", "atoms": 128, "energy_mJ_per_m2": 1032, "sideways_move_from_the_ideal_ang": 0.07, "ended": "as the one given"}, {"start": "the potential's lowest", "atoms": 128, "energy_mJ_per_m2": 1032, "sideways_move_from_the_ideal_ang": 0.07}, {"start": "a shake of the best", "atoms": 128, "energy_mJ_per_m2": 1032, "sideways_move_from_the_ideal_ang": 0.07}], "perfect_crystal_r2SCAN": {"space_group": "F-43m (216)", "unstrained_cell_to_which_the_indices_refer": {"a_ang": 4.536, "b_ang": 4.536, "c_ang": 4.536, "alpha": 90.0, "beta": 90.0, "gamma": 90.0}, "bulk_modulus_at_fixed_shape_and_sites_GPa": 169, "unstrained_gap_eV": 1.41, "atoms": [{"element": "B", "neighbours_ang": "4 P at 1.964", "bader_charge_e": 0.68}, {"element": "P", "neighbours_ang": "4 B at 1.964", "bader_charge_e": -0.68}]}, "structure_r2SCAN": {"space_group": "P2_1/m (11)", "cell_ang": [[3.208, 0.0, 0.0], [0.0, 7.857, 0.0], [0.0, -2.625, 59.278]], "atoms_ang": ["B 1.604 5.273 0.473", "P 1.604 3.309 0.472", "B 0.000 2.654 1.398", "P 0.000 0.690 1.399", "B 1.604 0.035 2.325", "P 1.604 5.928 2.325", "B 0.000 5.273 3.251", "P 0.000 3.309 3.250", "B 1.604 2.654 4.175", "P 1.604 0.690 4.177", "B 0.000 0.035 5.104", "P 0.000 5.928 5.103", "B 1.604 5.274 6.030", "P 1.604 3.309 6.026", "B 0.000 2.653 6.950", "P 0.000 0.689 6.957", "B 1.604 0.036 7.885", "P 1.604 5.929 7.883", "B 0.000 5.276 8.810", "P 0.000 3.311 8.798", "B 1.604 2.649 9.717", "P 1.604 0.686 9.740", "B 0.000 0.039 10.674", "P 0.000 5.933 10.665", "B 1.604 5.284 11.598", "P 1.604 3.320 11.556", "B 0.000 2.628 12.460", "P 0.000 0.665 12.540", "B 1.604 0.058 13.506", "P 1.604 5.946 13.456", "B 0.000 5.338 14.433", "P 0.000 3.407 14.239", "P 1.604 2.489 15.386", "B 1.604 0.558 15.191", "P 0.000 -0.051 16.168", "B 0.000 5.838 16.118", "P 1.604 5.231 17.084", "B 1.604 3.268 17.164", "P 0.000 2.576 18.068", "B 0.000 0.611 18.026", "P 1.604 -0.037 18.959", "B 1.604 5.856 18.951", "P 0.000 5.210 19.884", "B 0.000 3.247 19.908", "P 1.604 2.585 20.826", "B 1.604 0.620 20.814", "P 0.000 -0.033 21.742", "B 0.000 5.860 21.740", "P 1.604 5.207 22.668", "B 1.604 3.243 22.675", "P 0.000 2.587 23.599", "B 0.000 0.622 23.595", "P 1.604 -0.032 24.521", "B 1.604 5.861 24.521", "P 0.000 5.206 25.447", "B 0.000 3.242 25.449", "P 1.604 2.587 26.375", "B 1.604 0.623 26.373", "P 0.000 -0.032 27.299", "B 0.000 5.861 27.299", "P 1.604 5.206 28.226", "B 1.604 3.242 28.226", "P 0.000 2.587 29.152", "B 0.000 0.623 29.151", "P 1.604 -0.032 30.077", "B 1.604 5.861 30.078", "P 0.000 5.207 31.004", "B 0.000 3.242 31.004", "P 1.604 2.588 31.930", "B 1.604 0.623 31.929", "P 0.000 -0.031 32.855", "B 0.000 5.861 32.856", "P 1.604 5.207 33.783", "B 1.604 3.243 33.781", "P 0.000 2.588 34.707", "B 0.000 0.624 34.707", "P 1.604 -0.031 35.632", "B 1.604 5.862 35.636", "P 0.000 5.208 36.563", "B 0.000 3.244 36.558", "P 1.604 2.588 37.482", "B 1.604 0.624 37.484", "P 0.000 -0.034 38.408", "B 0.000 5.859 38.418", "P 1.604 5.210 39.351", "B 1.604 3.247 39.332", "P 0.000 2.589 40.251", "B 0.000 0.624 40.258", "P 1.604 -0.044 41.176", "B 1.604 5.847 41.211", "P 0.000 5.231 42.176", "B 0.000 3.264 42.099", "P 1.604 2.565 42.976", "B 1.604 0.612 43.035", "P 0.000 -0.122 43.893", "B 0.000 5.788 44.085", "B 1.604 5.340 44.817", "P 1.604 3.393 45.009", "B 0.000 2.659 45.867", "P 0.000 0.706 45.926", "B 1.604 0.007 46.803", "P 1.604 -1.960 46.726", "B 0.000 5.281 47.691", "P 0.000 3.315 47.726", "B 1.604 2.647 48.644", "P 1.604 0.682 48.651", "B 0.000 0.024 49.570", "P 0.000 -1.939 49.551", "B 1.604 5.269 50.484", "P 1.604 3.305 50.494", "B 0.000 2.647 51.418", "P 0.000 0.683 51.420", "B 1.604 0.027 52.344", "P 1.604 -1.937 52.339", "B 0.000 5.267 53.266", "P 0.000 3.302 53.270", "B 1.604 2.647 54.195", "P 1.604 0.683 54.195", "B 0.000 0.028 55.121", "P 0.000 -1.936 55.119", "B 1.604 5.267 56.046", "P 1.604 3.302 56.047", "B 0.000 2.648 56.973", "P 0.000 0.683 56.972", "B 1.604 0.029 57.898", "P 1.604 -1.936 57.898", "B 0.000 5.267 58.824", "P 0.000 3.303 58.825"]}, "notes_on_the_results": {"doubts": ["In r²SCAN the cell's two band edges lie on different boundaries, so its narrowing of the gap is only an upper limit for either."]}, "run_times": ["r²SCAN relaxation of the perfect crystal, in the DFT code (2 atoms): 7 s on 8 vCPUs (AMD EPYC).", "a search of a boundary's structures on the learned potential PET-MAD (128 atoms): 136 s on 16 vCPUs (AMD EPYC).", "r²SCAN relaxation of a fault, with single points of it and of the perfect crystal, in the DFT code (128 atoms): 2,010 s on 16 vCPUs (AMD EPYC 9755).", "HSE06 single points on r²SCAN's structures, in the DFT code (128 atoms): 31 s on one H100.", "PBEsol search for the perfect crystal's volume, in the DFT code (2 atoms): 4 s on 8 vCPUs (AMD EPYC).", "PBEsol single points on r²SCAN's structures, in the DFT code, 2 runs (128 atoms): 204 to 243 s each on 16 vCPUs (Intel Xeon).", "LDA search for the perfect crystal's volume, in the DFT code (2 atoms): 3 s on 8 vCPUs (AMD EPYC).", "LDA single points on r²SCAN's structures, in the DFT code, 2 runs (128 atoms): 145 to 227 s each on 16 vCPUs (AMD EPYC 9755, Intel Xeon).", "TASK single points on r²SCAN's structures, in the DFT code, 2 runs (128 atoms): 440 to 544 s each on 16 vCPUs (Intel Xeon 6975P-C)."]}